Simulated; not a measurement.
{"formula": "TaV2MoO6", "space_group": "R3", "property": "piezoelectric response", "method": {"name": "r²SCAN+U (U = 1 eV on V and 2.7 eV on Mo), from the Berry phases and stresses of strained cells, the Born charges and the vibrations at Γ, at 0 K, with those charges from Berry phases, and with the electronic permittivity in HSE06, in its magnetic order", "program": "dft", "known_error": "In our tests of r²SCAN on three crystals like wurtzite, d₃₃ was 2 to 20% from the measured one, and a soft crystal's coefficients, or those whose electrons' and atoms' parts largely cancel, can be much further off; none of those tests was on a magnet."}, "notes": ["Perturbation theory here doesn't take r²SCAN with spin, so the electronic permittivity, on which k² and g rest in part, is HSE06's. In our tests HSE06's electronic permittivity was 5% below the measured one in MnO, and 7 to 25% below PBEsol+U's in four oxides.", "The coefficients are the independent ones of one domain, in Voigt's notation, with x along a and y in the plane of a and b. e is for a held strain, and d for a free crystal. Both change sign in the inverted crystal.", "The values leave out spin–orbit coupling.", "The remaining notes are on the crystal's structure and ground state.", "The gap in r²SCAN+U may be too narrow, but a U on Mo or W can also open a gap in a crystal that is really a metal.", "r²SCAN+U can choose the wrong magnetic order, or give one to a crystal that really has none."], "caution": "Some of these results are doubtful; see the notes after them.", "values": {"largest_longitudinal_e_C_per_m2": 0.79, "largest_longitudinal_d_pC_per_N": 4.2, "largest_shear_d_pC_per_N": 8.0, "size_of_hydrostatic_d_pC_per_N": 1.8, "largest_longitudinal_g_mV_m_per_N": 30.3, "largest_thickness_coupling_k2_percent": 1.5, "largest_shear_thickness_coupling_k2_percent": 2.7, "largest_clamped_film_e31f_C_per_m2": 0.75, "largest_harvesting_figure_GPa": 4.2, "e_C_per_m2": {"e11": 0.2, "e14": 0.34, "e15": -0.6, "e22": 0.07, "e31": -0.3, "e33": -0.5}, "d_pC_per_N": {"d11": 2.4, "d14": 3.5, "d15": -5.9, "d22": 1.1, "d31": -0.1, "d33": -1.7}, "elastic_constants_GPa": {"C11": 261, "C12": 118, "C13": 158, "C33": 282, "C44": 118, "C14": -21.3, "C15": 10.8}}, "structure": {"cell": {"a": 5.182, "c": 14.574}, "sites": [["Ta", "3a", 0, 0, 0], ["V", "3a", 0, 0, 0.1906], ["V", "3a", 0, 0, 0.6913], ["Mo", "3a", 0, 0, 0.5022], ["O", "9b", 0.0084, 0.7016, 0.0916], ["O", "9b", 0.0193, 0.3326, 0.5979]], "relaxed_in": "r²SCAN+U (U = 1 eV on V and 2.7 eV on Mo)", "starting_structure": "a calculated one from the Alexandria database"}, "ground_state": {"method": "r²SCAN+U", "program": "dft", "energy_above_hull_meV_per_atom": 69, "magnetic_order": "antiferromagnetic", "kind_of_order_is_decided_in_this_method": false}, "notes_on_the_results": {"notes": ["The longitudinal e is largest in size along (x, y, z) = (0.46, 0.62, 0.63), at −0.79 C/m². Of that, −0.12 comes from the electrons with the atoms held, and −0.67 from the atoms' shifts.", "A plate's most nearly longitudinal thickness vibration has a coupling k² of up to 1.5%, with the plate's normal along (x, y, z) = (0.61, 0.61, 0.52). Along it, the static permittivity with the cell held is 15.1, and the stiffness against stretching is 285 GPa. A shear thickness vibration's k² is up to 2.7%, with the normal along (x, y, z) = (−0.24, 0.97, 0.09). Its motion is along (x, y, z) = (0.21, −0.25, 0.94), with an e of 0.61 C/m² in size and a stiffness at zero field of 105 GPa. The static permittivity along that normal is 14.6.", "In a film that its substrate holds in the plane, the transverse coefficient e₃₁,f, which is the charge on its faces for a stretch in the plane, is up to 0.75 C/m² in size, with the film's normal along (x, y, z) = (0.75, 0.60, 0.26). With that normal, e₃₁,f is +0.75 C/m² for a stretch along (x, y, z) = (−0.61, 0.49, 0.63), against 0.00 for one across that. Of the +0.75, +0.24 comes from the electrons with the atoms held, and +0.51 from the atoms' shifts, to which the vibration at 431 cm⁻¹ (90% O, by kinetic energy) gives +0.41. The harvesting figure e₃₁,f²/ε is up to 4.2 GPa, with the normal along (x, y, z) = (0.75, 0.61, 0.25), where the film's relative permittivity is 15.0.", "In size, the largest longitudinal d is 4.2 pC/N, along (x, y, z) = (0.55, 0.69, 0.46). The largest voltage coefficient g of a plate with electrodes on its faces, which is d over the free crystal's permittivity, both along its normal, is 30.3 mV m/N, along (x, y, z) = (0.56, 0.70, 0.44). The largest shear coefficient of any cut is 8.0 pC/N in size, with the field along (x, y, z) = (0.11, 0.99, 0.12), and the shear in a plane that contains the field. The hydrostatic coefficient, which is the polarisation that an equal pressure on all sides gives, is 1.8 pC/N in size. For a field along the polar axis, in whichever sense gives the larger result, the least of the three principal strain coefficients is 0.1 pC/N. That is no further from zero than its error of 0.8 pC/N, so its sign isn't settled.", "For comparison, the crystal was relaxed again and calculated wholly in PBEsol, with a U of 4.38 eV on Mo and 2.4 eV on V. Its volume there is 1.2% smaller. Its gap on the k-mesh is then 1.54 eV. That gives a largest longitudinal e of 0.78 C/m² and d of 4.6 pC/N. That relaxation, and any run in PBEsol with phonons or Berry phases, count in this record's times, but not in its values.", "The remaining notes are on the crystal's structure and ground state.", "The lowest calculated mixture of competing phases rests on the fitted energy of Mo, with which that metal's compounds are usually off by 0.1 eV for each of its atoms, and seldom by over 0.3. Alloys and other metal-rich compounds of Mo are left out in r²SCAN+U, and one of them might lower the mixture.", "The magnetic order is undecided, since the runs disagree on how the lowest states rank."]}, "run_times": {"this_property": ["r²SCAN+U finite-difference Γ-point phonons with their ground state (20 atoms, 81 k-points, spin-polarised): 7.0 min on 16 vCPUs (AMD EPYC).", "r²SCAN+U single point with Berry-phase polarisation, 26 runs (20 atoms, spin-polarised): from 15 s to 81 s (both of those: 6×6×6 k-mesh) on 16 vCPUs (AMD EPYC), summing to 26 min.", "HSE06 single point (20 atoms, 25 k-points, spin-polarised): 20 s on 16 vCPUs (AMD EPYC).", "HSE06 DFPT permittivity and Born charges with their ground state (20 atoms, 25 k-points, further k-points of its own for the field's response, spin-polarised): 3.2 min on 32 vCPUs (AMD EPYC).", "PBEsol+U single point (20 atoms, 49 k-points, spin-polarised): 12 s on 4 vCPUs (AMD EPYC).", "PBEsol+U single point (20 atoms, 242 k-points, spin-polarised): 13 s on 16 vCPUs (Intel Xeon).", "PBEsol+U relaxation (20 atoms, 49 k-points, spin-polarised, 6 steps): 13 s on 16 vCPUs (AMD EPYC).", "PBEsol+U single point with band energies, 3 runs (20 atoms, 242 k-points, spin-polarised): from 15 s (bands at 26 k-points) to 23 s (bands at 47 k-points) on 16 vCPUs (AMD EPYC), summing to 56 s.", "PBEsol+U DFPT Γ-point phonons, permittivity and Born charges with their ground state (20 atoms, 81 k-points, further k-points of its own for the field's response, spin-polarised): 1.8 min on 16 vCPUs (AMD EPYC).", "PBEsol+U single point with Berry-phase polarisation, 5 runs (20 atoms, 7×7×7 k-mesh, spin-polarised): 16 to 59 s each on 16 vCPUs, summing to 3.5 min.", "Together these used 12 vCPU-hours."]}}